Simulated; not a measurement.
{"formula": "Nb3W2Mo", "space_group": "Imma", "property": "Bader charges", "method": {"name": "r²SCAN, with Bader's analysis of the density", "program": "our DFT code", "known_error": "In our tests on over 100 crystals, our DFT code's and VASP's mean charges of an element differed by 0.01 e in the median, and by about 0.3 e at most, in perchlorates, where our DFT code's match a calculation with all the electrons."}, "notes": ["A Bader charge is not an oxidation state: in a salt it's usually smaller, and in an alloy it also counts how the atoms share the space.", "Our own script averages the atoms' charges, and gives any maximum of the density on a bond between two like atoms of a non-metal or metalloid to those atoms.", "Electrons between the atoms, as in an electride, count as an atom's unless the density has a maximum there.", "The values leave out spin–orbit coupling."], "values": {"mean_charges_e": {"Nb": 0.65, "W": -0.73, "Mo": -0.48}, "mean_basin_volumes_Å3": {"Nb": 14.6, "W": 19.5, "Mo": 17.9}}, "structure": {"cell": {"a": 4.56, "b": 6.448, "c": 13.679}, "sites": [["Nb", "4a", 0, 0, 0], ["Nb", "8h", 0, 0.0012, 0.333], ["W", "4e", 0, 0.25, 0.501], ["W", "4e", 0, 0.25, 0.8331], ["Mo", "4e", 0, 0.25, 0.166]], "relaxed_in": "r²SCAN", "starting_structure": "a calculated one from the Alexandria database"}, "ground_state": {"method": "r²SCAN", "program": "our DFT code", "energy_above_hull_meV_per_atom": 17, "magnetic_order": "none"}, "run_times": {"this_property": ["Our DFT code, r²SCAN single point with Bader charges (12 atoms, 480 k-points): 11 s on 16 vCPUs (AMD EPYC)."]}}